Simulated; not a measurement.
{"formula": "Cs2RbTiF6", "space_group": "P-1", "property": "relaxed structure and formation energy", "method": {"name": "r²SCAN+U (U = 1.4 eV on Ti)", "program": "dft", "known_error": "On oxides and halides with a U in our tests, it missed measured formation enthalpies by 0.03 eV per atom and volumes by 1% on average. Its competing phases and elements may have used any of our builds. Put on one zero, their energies agreed within 0.13 meV per atom in nine of ten, but about one magnetic run in fifty ended in another state."}, "notes": ["A learned potential took the relaxation's first steps, and DFT finished it. No distortion of lower symmetry was looked for, except any that an order of spins or orbitals brings, so the crystal may be unstable against one.", "The hull is built from a list of measured and predicted phases of these elements, in the same method. Most of those were relaxed by a learned potential and then loosely by DFT, which in a few left the potential's cell as it was.", "The energies of the metals with a U, and of O₂, F₂ and Cl₂, each have a shift that is fitted to measured formation enthalpies.", "In our tests on fluorides of Cr and Co, the method favoured the metal's higher valence by about 0.2 eV per metal atom, which bears on the energy above the hull.", "A label such as F1 counts that element's sites, in the structure's order.", "The formation energy is relative to bcc Cs, bcc Rb, Ti's fitted energy and F₂'s fitted energy.", "In our tests on five chlorides and bromides, the gap in r²SCAN with a U was up to 1.5 eV too narrow. We have tested no fluoride, whose gap may be several eV too narrow.", "r²SCAN+U can choose the wrong magnetic order, or give one to a crystal that really has none.", "A U can give moments to a compound with one d electron that really has none, as it does the metal SrVO₃, and VO₂, whose ions really pair.", "With a U, an order of the d orbitals can distort a crystal far more than it really does."], "caution": "Some of these results are doubtful; see the notes after them.", "values": {"formation_energy_eV_per_atom": -3.356, "energy_above_hull_meV_per_atom": 0, "band_gap_eV": 2.01, "gap_is_direct": true, "least_direct_gap_eV": 2.01, "density_g_per_cm3": 4.24, "volume_Å3_per_atom": 20.09, "magnetic_order": "ferromagnetic", "kind_of_order_is_decided_in_this_method": false, "net_moment_μB_per_formula_unit": 1.0, "dimensions_of_bonding": 3, "is_polar": false, "nearest_neighbours_Å": {"Ti–F": 1.94, "Rb–F": 2.68, "Cs–F": 3.13}, "neighbours": {"Cs": "12 F at 3.13 to 3.54 Å [distorted CsF₁₂ cuboctahedron]", "Rb": "6 F at 2.68 Å [RbF₆ octahedron]", "Ti": "6 F (2 at 1.94 and 4 at 2.01 Å) [TiF₆ octahedron]", "F1": "1 Ti at 2.01 Å, 1 Rb at 2.68 Å and 4 Cs at 3.22 to 3.39 Å", "F2": "1 Ti at 1.94 Å, 1 Rb at 2.68 Å and 4 Cs at 3.14 to 3.54 Å", "F3": "1 Ti at 2.01 Å, 1 Rb at 2.68 Å and 4 Cs at 3.13 to 3.48 Å"}, "shortest_distances_of_other_pairs_Å": {"Cs–Ti": 3.99}, "lowest_mixture_of_other_formulas": [{"formula": "Cs3TiF6", "space_group": "Immm", "share_of_atoms": 0.667, "formation_energy_eV_per_atom": -3.321, "structure_is_from": "the Materials Project"}, {"formula": "Rb3TiF6", "space_group": "C2/m", "share_of_atoms": 0.333, "formation_energy_eV_per_atom": -3.329, "structure_is_from": "Alexandria"}], "energy_above_that_mixture_meV_per_atom": -32}, "structure": {"cell": {"a": 6.514, "b": 6.561, "c": 6.57, "alpha": 91.19, "beta": 119.48, "gamma": 119.02}, "sites": [["Cs", "2i", 0.499, 0.7471, 0.2503], ["Rb", "1a", 0, 0, 0], ["Ti", "1g", 0, 0.5, 0.5], ["F", "2i", 0.0083, 0.2976, 0.7261], ["F", "2i", 0.0503, 0.7414, 0.7269], ["F", "2i", 0.428, 0.6923, 0.6877]], "relaxed_in": "r²SCAN+U (U = 1.4 eV on Ti)", "before_relaxation": {"source": "a calculated one from the Open Quantum Materials Database", "space_group": "I4/m", "cell": {"a": 6.398, "c": 9.169}, "sites": [["Cs", "4d", 0, 0.5, 0.25], ["Rb", "2a", 0, 0, 0], ["Ti", "2b", 0, 0, 0.5], ["F", "4e", 0, 0, 0.2834], ["F", "8h", 0.2525, 0.3168, 0]]}}, "notes_on_the_results": {"notes": ["Another state ties with parallel spins, which are shown by convention.", "The lowest orders that were compared lie within 1 meV per magnetic atom of each other, so in this method the crystal would order only below about 10 K, if at all, unless other pairs of spins couple more strongly.", "The crystal's relaxation began in space group I4/m with 10 atoms in the primitive cell, and didn't keep that symmetry.", "Another structure of this formula, one from OQMD in space group C2/m, is level with the crystal, and has nearly the same volume.", "The magnetic order is undecided, since the lowest states are too close to rank with confidence.", "Occupations of the d shells' natural orbitals, out of 1 for each spin, with U = 1.4 eV on Ti: Ti, majority 0.99, 0.20, 0.17, 0.10 × 2 and minority 0.18, 0.16, 0.09 × 2, 0.07.", "The electrons with a U may settle in several states, and this is the lowest that a search found in this cell. The orbitals with a U have less symmetry than the starting structure, and the atoms were free to follow.", "The band gap is direct, at the zone-boundary point k = (0, 0.5, −0.5). Both edges of the gap belong to the majority spin. Here k is in the reciprocal axes of the conventional cell."]}, "run_times": {"relaxation_and_ground_state": ["The learned potential PET-MAD, first guess at the structure, which DFT may not use (10 atoms): 9 s on 4 vCPUs (Intel Xeon).", "r²SCAN+U single point, 14 runs (10 atoms): from 7 s (3×3×3 k-mesh, light settings) to 24 s (4×4×4 k-mesh, spin-polarised) on 4 vCPUs (AMD EPYC), summing to 3.7 min.", "r²SCAN+U single point, 7 runs (20 atoms, spin-polarised, light settings): from 9 s to 12 s (both of those: 18 k-points) on 16 vCPUs (AMD EPYC), summing to 73 s.", "r²SCAN+U search for the lowest filling of the orbitals, 3 runs (10 atoms, spin-polarised, light settings): from 20 s (3×3×3 k-mesh) to 75 s (16 k-points) on 4 vCPUs (AMD EPYC), summing to 2.5 min.", "r²SCAN+U relaxation, 5 runs (spin-polarised): from 12 s (10 atoms, 48 k-points, 2 steps) to 64 s (20 atoms, 108 k-points, 2 steps) on 16 vCPUs, summing to 2.5 min.", "r²SCAN+U relaxation, unconverged, 2 runs (10 atoms, 48 k-points, spin-polarised, 30 steps): 2.0 to 2.9 min each on 16 vCPUs.", "r²SCAN+U single point with band energies, 2 runs (10 atoms, 6×6×6 k-mesh, spin-polarised): 15 s (bands at 46 k-points) and 31 s (bands at 228 k-points) on 16 vCPUs (AMD EPYC).", "Together these used 2.9 vCPU-hours."]}}